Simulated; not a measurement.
{"formula": "Zr2TiBi", "space_group": "P4/mmm", "property": "plasma frequency and Fermi velocity", "method": {"name": "r²SCAN", "program": "The DFT code and BoltzTraP2 26.3.1", "known_error": "In our tests on 28 metals, its plasma frequencies missed the measured ones by 13% in the median and were mostly too high, most of all in the magnets Fe and FeSn, at 1.7 and 2.6 times the measured."}, "notes": ["BoltzTraP2 interpolated the bands from 5252 irreducible k-points. The sums over the Fermi surface are at 300 K, without spin–orbit coupling. The plasma frequency is Drude's, unscreened. All electrons are taken to have one mean free path λ, which isn't calculated. Correlations that make electrons heavier are left out.", "These are the figures of the magnetic order that is given, and can change much with that order.", "The remaining notes are on the crystal's structure and ground state.", "r²SCAN can give a metal moments that are too large, or that the real one lacks, and can choose the wrong order."], "values": {"plasma_frequency_eV": 2.12, "rms_fermi_velocity_1e5_m_per_s": 2.59, "resistivity_times_mean_free_path_1e-16_ohm_m2": 31.7, "lowest_plasma_frequency_eV": 2.11, "highest_plasma_frequency_eV": 2.15, "resistivity_times_mean_free_path_along_best_axis_1e-16_ohm_m2": 30.6, "resistivity_times_mean_free_path_along_worst_axis_1e-16_ohm_m2": 32.2}, "structure": {"cell": {"a": 3.764, "c": 6.287}, "sites": [["Zr", "2g", 0, 0, 0.247], ["Ti", "1c", 0.5, 0.5, 0], ["Bi", "1d", 0.5, 0.5, 0.5]], "relaxed_in": "r²SCAN", "starting_structure": "a calculated one from the Alexandria database"}, "ground_state": {"method": "r²SCAN", "program": "dft", "energy_above_hull_meV_per_atom": 62, "magnetic_order": "antiferromagnetic"}, "notes_on_the_results": {"notes": ["The plasma frequency is 2.11 eV in the ab plane and 2.15 along c, with a root mean square of 2.12. On their own k-mesh, these sums have 0.57 states per eV and atom at the Fermi level.", "The resistivity times λ is 32.2 × 10⁻¹⁶ Ω m² in the ab plane and 30.6 along c, with a harmonic mean of 31.7."]}, "run_times": {"this_property": ["r²SCAN single point with band energies, 16 runs (8 atoms, 512 k-points, spin-polarised): from 15 s (bands at 117 k-points) to 85 s (bands at 1,050 k-points) on 16 vCPUs, summing to 10 min.", "BoltzTraP2, band interpolation and Boltzmann transport, 5 runs (8 atoms, 10 bands): from 4 s (48 irreducible k-points) to 29 s (1,881 irreducible k-points) on 4 vCPUs (AMD EPYC), summing to 50 s.", "BoltzTraP2, band interpolation and Boltzmann transport (8 atoms, 10 bands, 5,252 irreducible k-points): 2.1 min on 32 vCPUs (AMD EPYC).", "Together these used 3.8 vCPU-hours."]}}